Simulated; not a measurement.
{"formula": "EuOF", "space_group": "R-3m", "property": "band gap and magnetic moments under pressure", "method": {"name": "r²SCAN, from cells of slightly less and more volume with the shape and atoms relaxed, at 0 K", "program": "dft", "known_error": "In our tests of r²SCAN on nine mostly stiff crystals without moments, the gap's dE/d ln V was on average 1.0 eV from the measured one and its dE/dP 7 meV per GPa, though a soft crystal's error per GPa can be many times that, and those tests say nothing of a magnet's slopes."}, "notes": ["The remaining notes are on the crystal's structure and ground state.", "r²SCAN puts Eu's filled 4f levels too high, which narrows the gap of a compound of divalent Eu or closes it, and its volume can be 5% too small. It also binds trivalent Eu too weakly, by about 0.6 eV for each Eu atom beyond its usual error, in our test against measurement.", "Beside the open 4f shell of trivalent Ce, Eu or Yb, the gap in r²SCAN usually opens at the 4f levels, and was 4 to 8 times too narrow in our tests on five oxides.", "r²SCAN can choose the wrong magnetic order, or give one to a crystal that really has none."], "caution": "Some of these results are doubtful; see the notes after them.", "structure": {"cell": {"a": 3.892, "c": 19.261}, "sites": [["Eu", "6c", 0, 0, 0.2421], ["O", "6c", 0, 0, 0.1224], ["F", "6c", 0, 0, 0.3705]], "relaxed_in": "r²SCAN", "starting_structure": "a calculated one from the Materials Project"}, "values": {"gap_slope_with_pressure_meV_per_GPa": 6.3, "gap_slope_with_log_volume_eV": -0.81, "least_direct_gap_slope_with_log_volume_eV": -0.81, "log_moment_slope_with_log_volume": 0.13, "hydrostatic_bulk_modulus_GPa": 129}, "ground_state": {"method": "r²SCAN", "program": "dft", "energy_above_hull_meV_per_atom": 0, "band_gap_eV": 0.42, "magnetic_order": "antiferromagnetic", "kind_of_order_is_decided_in_this_method": false}, "notes_on_the_results": {"notes": ["With 2% less and more volume (steps of 0.02 in ln V), and the shape and atoms relaxed, in the same magnetic order, the pressure changes by +2.72 and −2.46 GPa, which is a bulk modulus of 129 GPa. Each 1% of volume changes a by 0.33% and c by 0.35%.", "The r²SCAN gap changes by +16 meV when squeezed and by −16 meV when stretched, so dE/d ln V is −0.81 eV and dE/dP is 6.3 meV per GPa.", "The gap stays direct, so the least direct gap has nearly the same slope.", "The integral of the spin density's size, which is 2.09 μB per atom, changes by −0.24% when squeezed and by +0.26% when stretched, so d ln m/d ln V is 0.13.", "A slope of under 1 eV in the volume is within the method's error, so even its sign is unsure.", "The remaining notes are on the crystal's structure and ground state.", "Its Eu has a moment of about 6 μB, which marks it as trivalent, or nearly so. The real trivalent ion has no moment in its ground state, since its orbital moment, which is left out here, cancels its spin. r²SCAN also puts its one empty majority-spin 4f level at or just above the Fermi level, which closes any real gap or makes it far too narrow.", "The magnetic order is undecided, since the lowest states are too close to rank with confidence.", "The gap depends on the order: in r²SCAN and on the same k-points, another state, with a net moment of 6.0 μB per formula unit, has a gap that is 0.15 eV narrower."]}, "run_times": {"this_property": ["r²SCAN relaxation in a fixed cell, 5 runs (12 atoms, 256 k-points, spin-polarised): from 10 s (1 step) to 20 s (5 steps) on 16 vCPUs (AMD EPYC), summing to 76 s.", "r²SCAN single point with band energies, 3 runs (12 atoms, 256 k-points, spin-polarised): from 8 s (bands at 20 k-points) to 11 s (bands at 34 k-points) on 16 vCPUs (AMD EPYC), summing to 30 s.", "Together these used 28 vCPU-minutes."]}}